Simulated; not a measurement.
{"formula": "CaMnSbO6", "space_group": "P-31c", "property": "orbital make-up of the electronic states", "method": {"name": "r²SCAN+U (U = 1.7 eV on Mn), with Löwdin's projections of the states", "program": "our DFT code", "known_error": "In our tests on eleven compounds of Cr to Ni, VASP's U, which acts on other orbitals than our DFT code's, gave the d states 1 to 9 points more of the valence edge, in one made the lowest empty state another band's, and moved the d states' centre up by up to 0.4 eV and the anion's p down by up to 0.6 in the five where those were compared, while another choice of orbitals often changes a share by 10 to 60% of itself."}, "notes": ["Our DFT code projects the states on free atoms' orbitals, made orthogonal by Löwdin's method, and our own script averages over energy, so counts and shares are approximate.", "A shell's centre is the mean energy of the middle 80% of its filled states, over all its element's atoms, and its marks are the means around their 10% and 90% points. Its count includes its share of the bonds, so a formally empty shell has one too.", "What a shell has below the lowest energy that is counted, as in the 2s bands of N, O and F, is left out, so its count can be short.", "Energies are from the Fermi level, and states are counted down to −12 eV, or −17 for Sb 5s. A shell may have gaps between its marks, so its centre is a mean and needn't be a level. Weight in a distant band can pull a mark far out, and the centre too.", "The U lowers the filled states of the shell that it acts on and raises the empty ones, so these figures depend on its size.", "Densities of states are of both spins, and are converged to about 5%, except beside narrow peaks and in dips. Those at the Fermi level are averaged over about 0.1 eV, so beside a steep edge they take in its tail.", "The rest of the states lies in shells that aren't named, such as most elements' outer s, or in no orbital, as between the atoms. Most metals' empty p shells aren't projected on, so their neighbours' counts and shares take in part of that weight.", "The empty d shell of Ca is projected on for the shares, and not for the counts.", "The d shell of Ca is wide enough to take in part of the neighbours' states, so its weight at the Fermi level can be too high.", "These states are calculated without spin–orbit coupling, which would split Sb 5p.", "The remaining notes are on the crystal's structure and ground state.", "r²SCAN+U can choose the wrong magnetic order, or give one to a crystal that really has none."], "caution": "The crystal's structure or ground state is in some doubt; see the notes after the results.", "values": {"filled_shells": {"Mn 3d": {"electrons_per_atom": 4.7, "centre_eV": -3.7, "lower_mark_eV": -5.3, "upper_mark_eV": -1.2}, "Sb 5s": {"electrons_per_atom": 0.7, "centre_eV": -7.44, "lower_mark_eV": -7.6, "upper_mark_eV": -5.5}, "Sb 5p": {"electrons_per_atom": 1.0, "centre_eV": -4.25, "lower_mark_eV": -5.2, "upper_mark_eV": -2.0}, "O 2p": {"electrons_per_atom": 5.0, "centre_eV": -2.21, "lower_mark_eV": -4.9, "upper_mark_eV": -0.5}}, "states_at_the_fermi_level_per_eV_per_atom": 0.58, "mean_states_per_eV_per_atom_in_ranges_from_the_fermi_level": {"−1.5 to 0 eV": 1.01, "−0.3 to 0 eV": 0.61, "0 to 0.3 eV": 0.37, "0 to 1.5 eV": 0.074}, "shares_at_the_fermi_level_percent": {"O 2p": 89, "Mn 3d": 9, "Ca 3d": 1, "the rest": 1}, "states_at_the_fermi_level_per_eV_per_atom_of_its_element": {"Ca 3d": 0.033, "Mn 3d": 0.46, "Sb 5s": 0.001, "Sb 5p": 0.013, "O 2p": 0.77}}, "structure": {"cell": {"a": 5.114, "c": 9.931}, "sites": [["Ca", "2b", 0, 0, 0], ["Mn", "2c", "1/3", "2/3", 0.25], ["Sb", "2d", "2/3", "1/3", 0.25], ["O", "12i", 0.0134, 0.3758, 0.1432]], "relaxed_in": "r²SCAN+U (U = 1.7 eV on Mn)", "starting_structure": "a calculated one from the Alexandria database"}, "ground_state": {"method": "r²SCAN+U", "program": "our DFT code", "energy_above_hull_meV_per_atom": 130, "magnetic_order": "ferromagnetic"}, "notes_on_the_results": {"notes": ["Within 1.5 eV of the Fermi level the density of states, per eV and atom and averaged over about 0.1 eV, is highest (1.40) at −0.95 eV. It stays above half of that from −1.58 to −0.43 eV, which reaches beyond those 1.5 eV. Within 1.5 eV of the Fermi level it is lowest (0.000) at the upper end of that range.", "The remaining notes are on the crystal's structure and ground state.", "The electrons with a U may settle in several states, and this is the lowest that a search found in this cell.", "The crystal comes out as a metal with its U, which suits insulators: a U favours moments, and an order of charges or orbitals that would open a gap can be missed."]}, "run_times": {"this_property": ["Our DFT code, r²SCAN+U single point with density of states, 2 runs (18 atoms, 256 k-points, 1,575-point k-mesh for the density of states, spin-polarised): 51 to 60 s each on 16 vCPUs (AMD EPYC).", "Of these, the runs added for the analysis of the shells (methods run: r²SCAN+U) used 14 vCPU-minutes.", "Of these, the runs added for the analysis of the Fermi level (methods run: r²SCAN+U) used 16 vCPU-minutes.", "A calculation may also rest on runs that weren't added for it."]}}